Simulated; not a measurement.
{"formula": "HfZr3Ru4", "space_group": "Pmmm", "property": "electric field gradients and quadrupole couplings", "method": {"name": "r²SCAN", "program": "dft", "known_error": "In our tests on 74 crystals, 83 quadrupole couplings of various elements lay typically 10% from the measured ones, and within 25% four times in five, though small ones can be far off."}, "notes": ["Spin–orbit coupling is left out, which can move the gradients at and beside Hf. In our tests it moved some heavy elements' by next to nothing, and Bi's in Bi₂Se₃ by over half."], "caution": "Some of these results are doubtful; see the notes after them.", "structure": {"cell": {"a": 3.253, "b": 4.596, "c": 9.202}, "sites": [["Hf", "1a", 0, 0, 0], ["Zr", "1c", 0, 0, 0.5], ["Zr", "2r", 0, 0.5, 0.249], ["Ru", "1f", 0.5, 0.5, 0], ["Ru", "1h", 0.5, 0.5, 0.5], ["Ru", "2s", 0.5, 0, 0.2482]], "relaxed_in": "r²SCAN", "starting_structure": "a calculated one from the Alexandria database"}, "values": {"sites": null}, "ground_state": {"method": "r²SCAN", "program": "dft", "energy_above_hull_meV_per_atom": 1, "magnetic_order": "none"}, "notes_on_the_results": {"notes": ["The gradients are for atoms at rest. Vzz is the tensor's principal value of largest size, in 10²¹ V/m², and η its asymmetry. C_Q is the size of eQVzz/h, for ¹⁷⁷Hf, which has spin 7/2 and Q = +3370 mb (Stone, IAEA, INDC(NDS)-0833, 2021). A site's number counts its element's sites in the structure's order. None is given as a value, since a gradient at Hf didn't settle.", "The gradient at Hf didn't settle, since its Vzz of about +0.48 changes by 0.13 on a coarser mesh of k-points.", "Vzz at other sites: Zr1 +0.20 (with η = 0.82, so of unsure sign), Zr2 +0.15, Ru1 −1.05, Ru2 +0.23, Ru3 −0.52. Vzz at Zr is unsure, since it changes much with the k-points.", "At another element's site that isn't called unsure, a coarser mesh of k-points may change the gradient by up to a quarter, or by 0.04 × 10²¹ V/m² where it is small."]}, "run_times": {"this_property": ["r²SCAN single point with electric field gradients, 2 runs (8 atoms): 37 s (1,300 k-points) and 42 s (2,808 k-points) on 16 vCPUs (Intel Xeon)."]}}